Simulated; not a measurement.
{"formula": "CaYCuTe3", "space_group": "P2_1/m", "property": "Seebeck coefficient against doping and temperature", "of": {"carriers": "electrons"}, "method": {"name": "Boltzmann equation at a constant relaxation time, on r²SCAN's bands with spin–orbit coupling and without rVV10", "program": "The DFT code and BoltzTraP2 26.3.1", "known_error": "In our tests on 18 doped crystals with gaps under 1 eV in r²SCAN, it missed 76 measured coefficients by 24 μV/K in the median, and nine in ten by under 100. Our checks add no k-points between the lines that a note describes, so a value can occasionally be off by several times what they show, above all where many bands cross near an edge, as in a supercell."}, "notes": ["The undoped values hang on the gap, and the coefficient above all on the assumption that electrons and holes have the same relaxation time. At 300 K they hold only for a perfect crystal, since a real one's defects can outnumber so few carriers.", "Each mass is that of one parabolic band with as many electrons and the same conductivity or Seebeck coefficient. Those are of the electrons alone, and count the undoped crystal's own among them.", "While one sign of carrier conducts, the coefficient depends on how the relaxation time changes with energy, and not on its length. The second set of values has scattering in proportion to the density of states, which in doped crystals missed measurements by more, nearly always falling short, and sometimes had the wrong sign.", "The highest power factor is sought among the dopings of 10¹⁷ to 10²¹ per cm³ that give the coefficient the carriers' own sign, and leave the Fermi level within 0.5 eV of the gap.", "Doping only moves the Fermi level in the static crystal's bands, which is crude at 10²¹ per cm³. Phonon drag and polarons are left out, and whether the crystal can be so doped or so heated isn't calculated.", "The remaining notes are on the crystal's structure and ground state.", "r²SCAN+rVV10 puts Cu's and Ag's filled d levels too high, so such a compound's gap is typically 0.6 to 1.1 eV too narrow, and can close."], "caution": "Some of these results are doubtful; see the notes after them.", "values": {"net_doping_per_cm3": [1e+18, 1e+19, 1e+20, 1e+21], "seebeck_coefficient_microvolt_per_K": {"300 K": [-454, -258, -78, null], "600 K": [-422, -321, -130, null], "900 K": [-148, -295, -168, null]}, "seebeck_coefficient_with_scattering_by_density_of_states_microvolt_per_K": {"300 K": [-432, -239, -71, null], "600 K": [-447, -307, -117, null], "900 K": [-273, -307, -145, null]}, "seebeck_coefficient_by_axis_microvolt_per_K": {"best conducting": {"300 K": [-455, -259, -79, null], "600 K": [-383, -322, -132, null], "900 K": [-62, -271, -170, null]}, "second": {"300 K": [-455, -258, -77, null], "600 K": [-490, -321, -129, null], "900 K": [-356, -338, -166, null]}, "third": {"300 K": [-378, -179, 1, null], "600 K": [410, -195, -39, null], "900 K": [467, 413, -71, null]}}, "conductivity_over_relaxation_time_1e18_per_ohm_m_s": {"300 K": [0.07, 0.7, 6.6, null], "600 K": [0.081, 0.66, 6.3, null], "900 K": [0.39, 0.75, 6.0, null]}, "conductivity_over_relaxation_time_by_axis_1e18_per_ohm_m_s": {"best conducting": {"300 K": [0.11, 1.1, 10, null], "600 K": [0.13, 1.1, 10, null], "900 K": [0.73, 1.2, 9.7, null]}, "second": {"300 K": [0.099, 0.98, 9.2, null], "600 K": [0.11, 0.92, 8.8, null], "900 K": [0.42, 0.99, 8.3, null]}, "third": {"300 K": [0.0013, 0.011, 0.034, null], "600 K": [0.0026, 0.0059, 0.027, null], "900 K": [0.038, 0.018, 0.024, null]}}, "undoped_seebeck_coefficient_microvolt_per_K": {"300 K": -172, "600 K": -124, "900 K": -106}, "undoped_seebeck_coefficient_with_scattering_by_density_of_states_microvolt_per_K": {"300 K": -241, "600 K": -287, "900 K": -252}, "undoped_seebeck_coefficient_by_axis_microvolt_per_K": {"best conducting": {"300 K": 20, "600 K": 2, "900 K": -13}, "second": {"300 K": -708, "600 K": -452, "900 K": -346}, "third": {"300 K": 796, "600 K": 527, "900 K": 455}}, "undoped_conductivity_over_relaxation_time_1e18_per_ohm_m_s": {"300 K": 0.00011, "600 K": 0.043, "900 K": 0.38}, "undoped_conductivity_over_relaxation_time_by_axis_1e18_per_ohm_m_s": {"best conducting": {"300 K": 0.00021, "600 K": 0.081, "900 K": 0.71}, "second": {"300 K": 0.00011, "600 K": 0.042, "900 K": 0.38}, "third": {"300 K": 1.9e-05, "600 K": 0.0054, "900 K": 0.043}}, "undoped_carriers_of_each_sign_per_cm3": {"300 K": 920000000000000.0, "600 K": 4e+17, "900 K": 3.9e+18}, "fermi_level_above_the_conduction_band_bottom_eV": {"300 K": [-0.07, -0.01, 0.1, null], "600 K": [-0.19, -0.08, 0.09, null], "900 K": [-0.22, -0.15, 0.06, null]}, "conductivity_mass_in_electron_masses": {"300 K": [0.4, 0.4, 0.43, null], "600 K": [0.42, 0.43, 0.45, null], "900 K": [0.45, 0.45, 0.47, null]}, "seebeck_mass_in_electron_masses": {"300 K": [0.74, 0.73, 0.58, null], "600 K": [0.62, 0.61, 0.54, null], "900 K": [0.56, 0.56, 0.52, null]}, "highest_power_factor_over_relaxation_time_1e10_W_per_m_K2_s": {"300 K": 5.8, "600 K": 11, "900 K": 17}, "doping_at_that_power_factor_per_cm3": {"300 K": 3e+19, "600 K": 6e+19, "900 K": 1e+20}, "seebeck_coefficient_at_that_power_factor_microvolt_per_K": {"300 K": -163, "600 K": -170, "900 K": -162}, "gap_of_these_bands_eV": 0.51}, "structure": {"cell": {"a": 8.533, "b": 4.222, "c": 9.896, "beta": 102.46}, "sites": [["Ca", "2e", 0.1953, 0.25, 0.2737], ["Y", "2e", 0.6775, 0.25, 0.1677], ["Cu", "2e", 0.073, 0.25, 0.579], ["Te", "2e", 0.0748, 0.25, 0.8493], ["Te", "2e", 0.5844, 0.25, 0.8435], ["Te", "2e", 0.7567, 0.25, 0.4793]], "relaxed_in": "r²SCAN+rVV10", "starting_structure": "a calculated one from the Alexandria database"}, "ground_state": {"method": "r²SCAN+rVV10", "program": "dft", "energy_above_hull_meV_per_atom": 18, "magnetic_order": "none"}, "notes_on_the_results": {"notes": ["The undoped crystal's own electrons and holes change the coefficient by 10 μV/K or more up to 10¹⁸ per cm³ at 600 K and up to 10¹⁹ at 900 K, and the second set's often at heavier doping and lower temperature too. Those values hang on the gap, and on giving electrons and holes the same relaxation time. r²SCAN usually makes a gap too narrow. HSE06 gives these bands a gap of 0.92 eV.", "The bands have a gap of 0.51 eV, against a gap of 0.61 eV without spin–orbit coupling.", "Within 0.3 eV of their bottom, the conduction bands have minima at the zone-boundary point k = (0, 0, 0.5) (one valley). Here k is in the reciprocal axes of the conventional cell. Valleys with a barrier of under 15 meV between them count as one. Where two bands cross, the interpolation can make the crossing look like a valley.", "The sums count the calculated bands' states within 1.2 eV of the band edges, with BoltzTraP2's limit on the Fermi function's argument (fd._FD_XMAX) set to 60. For the second set, our script finds the mean squared velocity at each energy in bins of 0.005 meV, on up to eight randomly shifted k-meshes.", "BoltzTraP2 interpolated the bands from 439 k-points that symmetry leaves distinct, and misses further points near the edges by about 1 meV. The crystal's lattice planes lie up to 9.7 Å apart, so each k-point near a band edge was put on a line of 12 across the zone, at right angles to those planes. As a check, the sums were repeated with lines of half as many, and with a Fourier series that is smoother from one line to the next, each time with other random shifts. That changes the given tables of Seebeck coefficients and conductivities by 5% or less, with a coefficient's size taken as at least 86 μV/K and at most 500.", "A null Seebeck coefficient at one doping is where the Fermi level would lie over 0.5 eV beyond the gap, which wasn't calculated.", "The values without an axis are for grains of all orientations side by side. In so low a symmetry the axes are the conductivity's principal ones, which are found anew at each doping and temperature. It can conduct under 5% as well along the third as it does at best, so the coefficient there is of little use, and a few carriers of the other sign can set it."]}, "run_times": {"this_property": ["r²SCAN single point, 2 runs (12 atoms): 14 s (30 k-points) and 27 s (120 k-points) on 4 vCPUs (AMD EPYC).", "r²SCAN single point with band energies (12 atoms, 72 k-points, bands at 120 k-points): 20 s on 16 vCPUs (AMD EPYC).", "r²SCAN single point with band energies (12 atoms, 72 k-points, bands at 11 k-points): 25 s on 4 vCPUs (AMD EPYC).", "r²SCAN+SOC single point with band energies, 3 runs (12 atoms, 60 k-points): from 20 s (bands at 39 k-points) to 55 s (bands at 152 k-points) on 16 vCPUs (AMD EPYC), summing to 2.0 min.", "r²SCAN+SOC single point with band energies (12 atoms, 60 k-points, bands at 181 k-points): 3.5 min on 16 vCPUs (Intel Xeon).", "BoltzTraP2, band interpolation and Boltzmann transport, 3 runs (12 atoms, 8 bands): from 12 s (439 irreducible k-points) to 13 s (352 irreducible k-points) on 4 vCPUs (AMD EPYC), summing to 38 s.", "BoltzTraP2, band interpolation and search for valleys (12 atoms, 8 bands, 264 irreducible k-points): 3 s on 4 vCPUs (Intel Xeon).", "Together these used 1.7 vCPU-hours."]}}